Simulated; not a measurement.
{"formula": "Ca2Ni4Ge3Si", "space_group": "P-4m2", "property": "optical response and colour of a metal", "method": {"name": "r²SCAN", "program": "dft", "known_error": "In our tests on 21 metals, its reflectance near 633 nm missed the measured one by 4 percentage points in the median, but by 19 to 28 in copper, TiN and AuAl₂, and in an earlier test by 38 in VN."}, "notes": ["The spectrum is that of independent particles, without local fields or spin–orbit coupling. The free electrons' damping isn't calculated, but taken as 0.1 eV. The transitions between bands are smeared by 0.1 eV, and their lifetimes, which would smooth peaks and dips, are left out.", "A reflectance is a flat surface's at normal incidence, and the colour is that of its mirror reflection in daylight. They and ε are means over polarisations. The film is free-standing and has that mean ε, and the sunlight is AM1.5G. The sphere is far smaller than the wavelength, and a value for a range is a mean over photon energy.", "The lowest plasmon is taken as the first energy at which ε₁ rises through zero with an ε₂ under 2, or under 5 if that zero is sharp. The strongest peak of energy loss can lie far higher. Over 8 eV ε₁ often grazes zero, so the plasmon can be many eV wide, and another zero could have counted. Its energy hasn't been tested against measurement."], "values": {"unscreened_plasma_energy_of_free_electrons_eV": 5.01, "least_unscreened_plasma_energy_over_polarisations_eV": 3.67, "polarisation_of_plasmon_and_onset": "across c", "lowest_plasmon_eV": 16.09, "interband_onset_eV": null, "reflectance_percent": {"450 nm": 43, "550 nm": 56, "633 nm": 63, "650 nm": 65}, "permittivity_at_633_nm": {"ε1": -7.7, "ε2": 11}, "interband_ε2": {"0.5 eV": 77, "0.75 eV": 50, "1 eV": 38, "1.25 eV": 20, "1.5 eV": 18, "2 eV": 10, "3 eV": 6.8, "5 eV": 8.6}, "plasmonic_quality_−ε1/ε2_at_633_nm": 0.73, "colour_CIELAB": {"L*": 80, "a*": 1, "b*": 13, "C*": 13}, "sunlight_absorbed_by_an_opaque_piece_percent": 35, "daylight_through_a_10_nm_film_percent": 40, "width_of_hyperbolic_range_eV": 0.0, "absorption_of_a_small_sphere_in_water_um2_per_um3": {"400 to 700 nm": 29, "700 to 1350 nm": 5.0}, "mean_interband_ε2_from_800_to_2500_nm": 38}, "structure": {"cell": {"a": 4.025, "c": 9.746}, "sites": [["Ca", "2g", 0, 0.5, 0.2519], ["Ni", "1a", 0, 0, 0], ["Ni", "1b", 0.5, 0.5, 0], ["Ni", "2g", 0, 0.5, 0.6244], ["Ge", "1c", 0.5, 0.5, 0.5], ["Ge", "2g", 0, 0.5, 0.8719], ["Si", "1d", 0, 0, 0.5]], "relaxed_in": "r²SCAN", "starting_structure": "a calculated one from the Alexandria database"}, "ground_state": {"method": "r²SCAN", "program": "dft", "energy_above_hull_meV_per_atom": 33, "magnetic_order": "none"}, "notes_on_the_results": {"notes": ["The free electrons' plasma energy is 5.01 eV (5.6 across c and 3.7 along c). The plasmon is given for light polarised across c, where the crystal conducts best. That polarisation's ε₁ first rises through zero at 3.76 eV, but with an ε₂ of 6.2 that is too damped to count as a plasmon. The lowest zero that is sharp, or has little loss, is the plasmon at 16.09 eV.", "Up to 8 eV, the mean ε₂ of the transitions between bands has a local peak of 9.1 at 4.9 eV. For light polarised across c, the ε₂ of the transitions between bands is already over 1 at 0.3 eV, the lowest energy that is looked at, so no onset is given. A clear window, in which it stays under 1 just above the plasmon, is looked for only where the plasmon lies under 5 eV.", "At 633 nm, depending on the polarisation, it reflects 61% across c and 67% along c, a contrast of 6 points.", "The absorption of a small sphere of it in water has no strong, clear peak between 0.5 and 5 eV. The sphere's plasmon needs ε₁ near −3.5 and a small ε₂.", "From 2.99 eV to 3.76 eV, ε₁ is negative for one polarisation and positive for another, and that is the widest of several such stretches. But to count as hyperbolic it has to be larger in size than ε₂ in both, and no such range is 0.05 eV wide. Within that stretch it comes nearest at 3.32 eV, where ε is −0.50 + 7.5i across c and 1.7 + 5.8i along c."]}, "run_times": {"this_property": ["r²SCAN single point with independent-particle optics (10 atoms, 384 k-points, 192-point k-mesh for the optics, 151 bands, k·p interpolation between the k-points): 1.9 min on 4 vCPUs (AMD EPYC)."]}}